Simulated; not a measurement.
{"formula": "Ni7PtSi8", "space_group": "P-1", "property": "phonon spectrum", "method": {"name": "harmonic phonons by finite displacements in r²SCAN", "program": "The DFT code for the forces and phonopy 4.13 for the interpolation, with our own scripts for the force constants and sums", "known_error": "In our tests on crystals that r²SCAN makes metals without moments, the entropy at 298 K was typically 2% from the measured one and at worst 13% too low (13 crystals), the highest optical frequency at Γ, without any longitudinal shift, typically 4% and at worst 14% (14), and the zone's boundary wasn't tested."}, "notes": ["The force constants are from frozen waves at 8 distinct wavevectors, on a superlattice that is at least 15 Å across.", "The k-mesh stands for a supercell 41 Å across, and not the 48 or more that we aim at in a metal, to keep within our limits on one calculation's memory and time.", "The electrons are smeared by 0.15 eV, which weakens any anomaly that comes from the Fermi surface.", "The sums over the modes are given whether or not the crystal survives to each temperature, and leave out anharmonicity, thermal expansion and the electrons' part.", "The k-points can move a metal's low modes far: in our tests a denser mesh raised one by half in one metal, and made a large imaginary one real in another.", "An instability that the Fermi surface causes between the calculated wavevectors could be missed, as could a weak one to a uniform strain.", "The Debye temperature is that of a Debye spectrum with the same mean frequency, and can lie far from the usual one, which rests on the sound waves.", "The dispersion's lines are in the reciprocal axes of the conventional cell, and run from Γ up to the wave that doubles the primitive cell. A point with * is interpolated, which is least sure for the lowest branches, and can make a real mode imaginary. Only the lowest and the highest modes are listed, and … stands for the rest.", "Wavevectors q are in the reciprocal axes of the conventional cell.", "The values leave out spin–orbit coupling."], "values": {"has_imaginary_modes": false, "highest_frequency_cm-1": 434, "optical_frequencies_at_gamma_cm-1": [92, 107, 118, 123, 123, 128, 133, 138, 141, 143, 147, 147, 147, 152, 153, 155, 157, 157, 157, 165, 169, 171, 173, 175, 175, 176, 186, 188, 193, 196, 199, 200, 211, 213, 213, 216, 217, 219, 221, 221, 225, 228, 228, 232, 244, 244, 252, 268, 272, 273, 276, 277, 280, 282, 285, 288, 290, 292, 302, 304, 306, 318, 325, 325, 330, 337, 338, 344, 346, 349, 352, 354, 355, 359, 364, 368, 370, 372, 374, 378, 380, 380, 383, 386, 388, 388, 392, 395, 398, 404, 407, 429, 430], "frequencies_at_zone_boundary_cm-1": {"q = (0, 1/2, 1/2)": [69, 78, 81, 87, 91, 105, 115, 118, 122, 129, 136, 137, 140, 145, 146, 149, 150, 152, 155, 158, 160, 163, 166, 168, 169, 172, 176, 180, 183, 189, 189, 196, 202, 202, 205, 206, 206, 209, 214, 216, 219, 221, 223, 225, 226, 231, 233, 236, 239, 242, 267, 268, 270, 275, 276, 283, 284, 287, 288, 292, 293, 296, 305, 312, 319, 321, 326, 328, 332, 337, 341, 344, 347, 349, 351, 354, 364, 364, 370, 370, 373, 377, 377, 378, 381, 384, 386, 386, 387, 390, 396, 397, 404, 406, 424, 431], "q = (1/2, 0, 0)": [70, 78, 80, 92, 95, 107, 107, 114, 122, 129, 133, 135, 140, 146, 147, 150, 150, 151, 153, 156, 160, 162, 167, 169, 173, 174, 179, 181, 185, 188, 191, 194, 197, 202, 204, 205, 205, 209, 211, 215, 220, 221, 222, 224, 229, 229, 233, 238, 240, 246, 265, 269, 273, 273, 278, 278, 281, 283, 285, 292, 299, 300, 302, 311, 319, 320, 328, 328, 335, 337, 342, 345, 348, 351, 352, 356, 363, 365, 370, 372, 372, 374, 375, 377, 381, 383, 387, 388, 390, 390, 394, 396, 400, 408, 423, 427], "q = (0, 1/2, 0)": [71, 75, 82, 83, 90, 108, 118, 122, 122, 126, 135, 137, 141, 145, 146, 147, 149, 150, 153, 157, 159, 161, 164, 169, 171, 177, 178, 179, 184, 186, 191, 192, 198, 203, 205, 206, 209, 213, 215, 216, 216, 219, 224, 226, 229, 230, 233, 235, 239, 242, 261, 266, 276, 277, 280, 280, 283, 286, 288, 291, 294, 299, 303, 312, 318, 321, 327, 329, 330, 336, 338, 346, 347, 349, 353, 354, 361, 366, 369, 370, 374, 374, 376, 380, 382, 385, 387, 387, 388, 391, 393, 398, 404, 404, 420, 434], "q = (1/2, 0, 1/2)": [73, 73, 82, 86, 94, 109, 113, 116, 121, 127, 135, 139, 139, 140, 146, 146, 150, 150, 154, 156, 159, 162, 166, 172, 175, 176, 179, 181, 185, 189, 190, 193, 200, 202, 204, 206, 206, 209, 210, 211, 220, 221, 221, 223, 229, 230, 235, 237, 239, 250, 264, 265, 268, 270, 279, 282, 284, 286, 288, 292, 295, 299, 307, 311, 318, 319, 329, 329, 332, 335, 344, 344, 349, 352, 353, 355, 360, 364, 371, 372, 373, 373, 375, 376, 382, 385, 385, 387, 390, 391, 394, 400, 402, 404, 421, 430], "q = (1/2, 1/2, 0)": [76, 85, 93, 95, 102, 105, 107, 107, 113, 119, 129, 133, 135, 140, 140, 141, 149, 153, 156, 161, 161, 165, 168, 171, 172, 178, 180, 183, 184, 192, 192, 196, 200, 200, 205, 207, 208, 211, 213, 215, 217, 223, 224, 227, 229, 233, 234, 236, 240, 242, 260, 264, 265, 271, 278, 279, 283, 286, 287, 291, 295, 298, 308, 314, 317, 318, 325, 326, 335, 340, 345, 348, 348, 350, 353, 357, 360, 361, 366, 372, 374, 377, 378, 379, 381, 384, 386, 388, 391, 391, 396, 401, 402, 408, 423, 433], "q = (1/2, 1/2, 1/2)": [83, 86, 97, 101, 106, 110, 113, 118, 121, 127, 131, 133, 134, 136, 138, 143, 146, 157, 158, 165, 166, 168, 170, 171, 173, 174, 185, 188, 189, 191, 192, 195, 196, 202, 204, 204, 210, 211, 213, 216, 217, 219, 223, 225, 227, 227, 232, 236, 240, 244, 264, 265, 270, 273, 278, 279, 281, 286, 288, 289, 290, 298, 307, 308, 314, 318, 326, 327, 330, 334, 337, 338, 348, 358, 361, 362, 362, 367, 368, 374, 374, 375, 377, 379, 380, 381, 384, 387, 388, 394, 394, 397, 401, 404, 425, 428], "q = (0, 0, 1/2)": [85, 89, 92, 96, 96, 103, 122, 124, 127, 128, 128, 137, 137, 141, 142, 145, 146, 147, 148, 150, 151, 154, 159, 160, 166, 166, 176, 178, 185, 188, 188, 191, 195, 198, 199, 201, 207, 210, 212, 214, 218, 219, 227, 228, 230, 232, 235, 237, 239, 243, 262, 266, 276, 276, 280, 280, 282, 288, 293, 295, 296, 298, 309, 312, 313, 322, 325, 327, 335, 337, 340, 343, 350, 352, 355, 357, 360, 362, 367, 368, 371, 372, 376, 380, 380, 384, 386, 389, 390, 391, 392, 394, 401, 407, 419, 430]}, "dispersion_cm-1": {"(ζ, 0, 0)": {"ζ = 0": [0, 0, 0, 92, 107, 118, 123, 123, 128, 133, 138, 141, 143, 147, 147, 147, 152, "…", 398, 404, 407, 429, 430], "ζ = 1/4*": [40, 45, 82, 90, 103, 111, 113, 120, 124, 128, 133, 136, 137, 140, 147, "…", 397, 402, 408, 426, 429], "ζ = 1/2": [70, 78, 80, 92, 95, 107, 107, 114, 122, 129, 133, 135, 140, 146, 147, "…", 396, 400, 408, 423, 427]}, "(0, ζ, 0)": {"ζ = 0": [0, 0, 0, 92, 107, 118, 123, 123, 128, 133, 138, 141, 143, 147, 147, 147, 152, "…", 398, 404, 407, 429, 430], "ζ = 1/4*": [41, 45, 82, 89, 103, 109, 116, 124, 125, 127, 132, 138, 138, 144, 145, "…", 398, 403, 406, 424, 433], "ζ = 1/2": [71, 75, 82, 83, 90, 108, 118, 122, 122, 126, 135, 137, 141, 145, 146, "…", 398, 404, 404, 420, 434]}, "(0, 0, ζ)": {"ζ = 0": [0, 0, 0, 92, 107, 118, 123, 123, 128, 133, 138, 141, 143, 147, 147, 147, 152, "…", 398, 404, 407, 429, 430], "ζ = 1/4*": [48, 51, 69, 94, 106, 115, 118, 123, 126, 134, 135, 137, 142, 143, 144, "…", 396, 402, 407, 424, 430], "ζ = 1/2": [85, 89, 92, 96, 96, 103, 122, 124, 127, 128, 128, 137, 137, 141, 142, 145, "…", 394, 401, 407, 419, 430]}}, "density_of_states": {"bin_width_cm-1": 25, "percent_of_modes": [0, 0, 1, 3, 5, 8, 9, 8, 11, 7, 4, 9, 5, 7, 9, 11, 3, 1]}, "mean_frequency_cm-1": 253, "mean_frequency_by_element_cm-1": {"Ni": 206, "Pt": 129, "Si": 310}, "debye_temperature_of_the_mean_frequency_K": 486, "widest_gap_cm-1": 11, "branch_groups": [{"branches": 50, "range_cm-1": [0, 252], "kinetic_energy_percent": {"Ni": 69, "Si": 19, "Pt": 11}}, {"branches": 44, "range_cm-1": [260, 408], "kinetic_energy_percent": {"Si": 83, "Ni": 17}}, {"branches": 2, "range_cm-1": [419, 434], "kinetic_energy_percent": {"Si": 93}}], "zero_point_energy_meV_per_atom": 47.1, "vibrational_free_energy_meV_per_atom": {"50 K": 47, "100 K": 45, "200 K": 34, "298 K": 14, "600 K": -88, "1000 K": -282}, "vibrational_entropy_J_per_K_mol_atoms": {"50 K": 1.1, "100 K": 5.5, "200 K": 15.7, "298 K": 23.8, "600 K": 40.0, "1000 K": 52.5}, "isochoric_heat_capacity_J_per_K_mol_atoms": {"50 K": 3.1, "100 K": 10.3, "200 K": 18.8, "298 K": 21.8, "600 K": 24.1, "1000 K": 24.6}, "isochoric_specific_heat_at_298_K_J_per_g_K": 0.419, "mean_on_site_force_constant_N_per_m": {"Ni": 165, "Pt": 241, "Si": 171}, "rms_displacement_along_one_axis_at_298_K_Å": {"Ni": 0.068, "Pt": 0.061, "Si": 0.07}, "rms_displacement_along_one_axis_at_0_K_Å": {"Ni": 0.04, "Pt": 0.028, "Si": 0.047}, "rms_displacement_by_axis_at_298_K_Å": {"Ni": {"a": 0.065, "b": 0.064, "c": 0.071}, "Pt": {"a": 0.057, "b": 0.056, "c": 0.065}, "Si": {"a": 0.07, "b": 0.071, "c": 0.07}}}, "structure": {"cell": {"a": 7.656, "b": 7.673, "c": 8.5, "alpha": 114.29, "beta": 114.22, "gamma": 95.03}, "sites": [["Ni", "2i", 0.0292, 0.3394, 0.3762], ["Ni", "2i", 0.1637, 0.9691, 0.6253], ["Ni", "2i", 0.2244, 0.914, 0.1265], ["Ni", "2i", 0.279, 0.5909, 0.8706], ["Ni", "2i", 0.3424, 0.53, 0.3794], ["Ni", "2i", 0.4132, 0.2199, 0.1277], ["Ni", "2i", 0.4682, 0.1573, 0.6195], ["Pt", "2i", 0.0911, 0.2807, 0.8744], ["Si", "2i", 0.066, 0.6376, 0.386], ["Si", "2i", 0.1123, 0.1903, 0.1305], ["Si", "2i", 0.1407, 0.067, 0.3815], ["Si", "2i", 0.2114, 0.6211, 0.1369], ["Si", "2i", 0.3071, 0.8889, 0.8759], ["Si", "2i", 0.3626, 0.4452, 0.6254], ["Si", "2i", 0.4018, 0.3054, 0.8744], ["Si", "2i", 0.4431, 0.8617, 0.6256]], "relaxed_in": "r²SCAN", "starting_structure": "an ordered model of a disordered alloy, made by putting other elements into a structure from the Materials Project or the Crystallography Open Database and relaxing it with the learned potential PET-OMat"}, "ground_state": {"method": "r²SCAN", "program": "dft", "energy_above_hull_meV_per_atom": 6, "magnetic_order": "none"}, "notes_on_the_results": {"notes": ["The zone's boundary is listed only where a wave doubles the cell. The softest mode there has 54% of its kinetic energy on Pt, 27% on Ni and 19% on Si. Pt moves furthest."]}, "run_times": {"this_property": ["r²SCAN single point, 164 runs: from 4 s (32 atoms, 192 k-points) to 10 s (64 atoms, 96 k-points) on one H100 GPU, summing to 18 min.", "r²SCAN single point, 36 runs (32 atoms, 192 k-points): 2.2 to 14 min each on 4 vCPUs, summing to 3.0 h.", "r²SCAN single point, 233 runs: from 44 s (32 atoms, 192 k-points) to 14 min (64 atoms, 96 k-points) on 16 vCPUs, summing to 13 h.", "phonopy, phonon spectrum and thermal properties from given force constants (32 atoms): 3 s on 4 vCPUs (AMD EPYC).", "phonopy, phonon density of states from given force constants (32 atoms): 2 s on 4 vCPUs (AMD EPYC).", "phonopy, phonon dispersion from given force constants (32 atoms): 1 s on 4 vCPUs (Intel Xeon).", "Together these used 227 vCPU-hours and 18 min of an H100."]}}